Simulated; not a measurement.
{"property": "capture of carriers at a defect's level", "host": "β-Ga₂O₃", "formula": "Ga2O3", "space_group": "C2/m", "defect": "P on a site of O", "symbol": "P_O", "level": "(0/-1)", "lies_on": "site 1 of O's 3 kinds (3 Ga at a mean 1.91 Å in the crystal)", "series": ["Capture at the levels of P_O in β-Ga₂O₃", "Capture at the (0/-1) level of P_O in β-Ga₂O₃, alone and with a neighbouring defect", "Capture at the (0/-1) level of defects on a site of O in β-Ga₂O₃", "Capture at the (0/-1) level of P on an anion's site, in several hosts"], "method": "Every value is calculated by DFT, and not measured, in our plane-wave PAW DFT code. Each is under its method's name: the screened hybrid HSE06; DD-r²SCAN, which is r²SCAN with a share of 1/ε∞ = 0.265 of unscreened exact exchange; the middle-range hybrid HISS; or plain r²SCAN, whose gap is too narrow. The cell has 170 sites, on r²SCAN's lattice, with one mean-value k-point and smooth cutoffs centred on 510 eV (HSE06 and HISS) and 540 eV (DD-r²SCAN and r²SCAN). Each charge's start came from a search of many sites, shapes and spins in r²SCAN and HSE06. HSE06 relaxed those starts. To find two states that a downhill path joins, one charge's structure is then given the other charge and relaxed. Each method relaxed both states at those spins, and followed each along the line through the minima, with closed shells kept unpolarised. Lower electronic states were searched for at both minima's structures, and not at the other points. The points take a looser SCF tolerance than the default, which moved a test's energy by under 0.2 meV. Where the carrier leaves its orbital on the defect, the difference of the two curves is extended as a straight line. Levels have Kumagai and Oba's correction (Phys. Rev. B 89, 195205), and count from that method's own band edges. The ions beyond the cell are added, as a second vibration that a point charge displaces, to the relaxation energies, Huang–Rhys factors, light, barriers and cross-sections. Cross-sections follow Alkauskas, Yan and Van de Walle (Phys. Rev. B 90, 075202), on each method's anharmonic curves. All take HSE06's electron–phonon coupling with the bands within 26 meV of the edge, uncorrected for the cell's charge, and a point charge's Sommerfeld factor at HSE06's harmonic mean mass. That analysis is by our own code. There is no spin–orbit coupling, dispersion term, vibrational entropy or narrowing of the gap by vibrations.", "lab_check": {"result": "This kind missed most of the marks that were set before it was compared with measurements. Only its levels passed. The figures are HSE06's, mostly for Si, Ge and GaN, and no gate oxide or silicon nitride was checked.", "levels": "Passed in HSE06 and DD-r²SCAN, and missed in the other two. 55 of 57 were found, and missed by 0.13 eV on average (10% of the gap), and by up to 0.67. DD-r²SCAN's missed by 0.13, HISS's by 0.18 and r²SCAN's by 0.28. Differences within a host missed by 0.14 eV, which is 90% of their mean size, though those over 0.2 eV had the right sign in 93% of pairs. The only three in oxides (Ga₂O₃ and ZnO) were all about 0.4 eV too shallow (34 to 71% of their depth). HSE06's gaps of GaN and AlN are 8% too narrow, and the other hybrids' 5 to 16% too wide. Oxides' gaps may be further off.", "relaxation_energies": "Missed. 20 were too large by 0.17 eV on average (53% of the measured mean), as an offset and not a factor, and the other hybrids' were larger still. In GaN about 0.07 eV of that comes from how the measured ones are defined. Changes within a host were good to 28%, and those over 0.1 eV had the right sign in 96% of pairs. Ten phonon energies were 37% too low, largely as they leave out the ions beyond the cell.", "light": "Missed. All 16 energies were too low, by 0.45 eV on average (17%; DD-r²SCAN's missed by 12% and HISS's by 11%) and by up to 1.3 in ZnO, though changes over 0.2 eV within a host all had the right sign. Ten widths in GaN were within 11% on average, but their order was unreliable.", "cross_sections": "Missed badly. 30 of 44 got a value. The 16 that release under three times their relaxation energy were off by a median factor of 10, and by up to 10⁵. The other 14 were off by a median factor of about 6,000, and by up to 10¹⁰ or more, nearly all too low, as were all 7 at attractive centres.", "barriers": "Missed. The cross-sections' own had a value for only 11, which missed by 0.02 eV on average, or as much as their size. Of the 16 classical barriers on the curves, 8 were under 0.1 eV, and the rest were 0.12 to 2.3 eV. So a high barrier or a small cross-section here doesn't show that the real capture is slow."}, "known_error": "A random sample, of 69 levels of 25 defects, was repeated in HSE06 in a cell about twice as large, at one k-point. In gaps over 2 eV the levels moved by 0.3% of the gap on average, the relaxation energies by 1.5% of their mean and the barriers by 5% of theirs. In narrower gaps those were 1.3%, 7% and 27%, the last mostly in a few cases. Cross-sections typically moved under twofold, but at worst by over 10⁵ (in Ge). By the later, fuller set of those repeats, about one in nine distances between the minima, and one in seven Huang–Rhys factors, moved by 10% or more. Searching 26 crossings in all coordinates changed their barriers by about 20% of their mean, and lowered 5 by over 0.1 eV. In a small cell, VASP's HSE06 repeated 172 sums of the two relaxation energies to 0.3% of their mean in the wider gaps, and to 0.5% in the narrower. In one more it ended in another electronic state, and was 55% higher. A barrier that rests on an extended curve is rough. Searching 47 defects again, with three times the random moves, found a state that was over 0.1 eV lower at 5 of their 154 stable charges (3%), all in oxides.", "definitions": "Q is the mass-weighted distance along the straight line from the higher charge's minimum (x = 0) to the lower's (x = 1). A charge's relaxation energy is its energy at the other's structure above its own minimum. Its phonon energy is from the cell's curvature along Q about that minimum, and its Huang–Rhys factor counts the phonons in its relaxation. A barrier on the curves is the least classical energy at which the two states meet, with the carrier at its band's edge. Tunnelling or a crossing off the line can make a real activation energy far lower, and a repulsive centre's field adds to it. Marcus's is (released − λ)²/4λ, for the mean relaxation energy λ, where the two are within twofold. A capture is inverted if it releases more than the final charge's relaxation energy. Light's energies are vertical ones, between the level and that band's edge. They're given where they lie in the gap and both charges keep the carrier on the defect, and don't show that it glows. A width is at half height, for a Gaussian. It takes one vibration along the line for all those in the cell, and so is narrower than they would give wherever soft and stiff ones both take part. A cross-section is for direct capture by many phonons alone, into one final structure, and is the coefficient over √(3kT/m), with the density-of-states mass. It leaves out capture through excited or hydrogen-like states, other vibrations, Auger capture and light, so a real one can be far larger. The carrier is taken to be in its band, though many oxides trap holes by themselves. A host's atom between the sites, with an empty site beside it, has sometimes just swung aside by about 1 Å, with its bonds whole. A small v is a vacancy.", "notes_with_values_in_HSE06_unless_they_name_another_method": ["In this host HSE06 traps a hole with no defect, about 0.24 eV from its band's edge. So a defect binds one only by as much as its level is deeper than that.", "Some of these results are doubtful; see the notes after them."], "band_gap_eV": {"HSE06": 4.21, "DD-r²SCAN": 5.54, "HISS": 5.39, "r²SCAN": 3.02}, "level_above_valence_band_eV": {"HSE06": 2.76, "DD-r²SCAN": 3.58, "HISS": 3.51, "r²SCAN": 1.98}, "distance_between_the_minima_u½Å": {"HSE06": 3.19, "DD-r²SCAN": 3.27, "HISS": 3.25, "r²SCAN": 3.17}, "longest_move_of_an_atom_Å": {"HSE06": 0.25, "DD-r²SCAN": 0.27, "HISS": 0.28, "r²SCAN": 0.24}, "part_of_each_relaxation_energy_from_ions_beyond_the_cell_eV": 0.3, "states": [{"charge": 0, "net_spin_μB": 1, "structure_in_HSE06": "One P lies 0.35 Å from a 3-fold site of O, with 3 Ga at 2.20 to 2.28 Å and 2 O at 2.83 Å.", "relaxation_energy_eV": {"HSE06": 1.08, "DD-r²SCAN": 1.18, "HISS": 1.22, "r²SCAN": 0.99}, "phonon_energy_meV": {"HSE06": 26, "DD-r²SCAN": 26, "HISS": 27, "r²SCAN": 25}, "Huang_Rhys_factor": {"HSE06": 34.0, "DD-r²SCAN": 37.0, "HISS": 38.0, "r²SCAN": 32.0}}, {"charge": -1, "net_spin_μB": 0, "structure_in_HSE06": "One P lies 0.56 Å from a 3-fold site of O, with 5 Ga at 2.20 to 2.73 Å and 4 O at 2.82 to 2.83 Å.", "relaxation_energy_eV": {"HSE06": 1.13, "DD-r²SCAN": 1.2, "HISS": 1.23, "r²SCAN": 1.05}, "phonon_energy_meV": {"HSE06": 28, "DD-r²SCAN": 28, "HISS": 29, "r²SCAN": 27}, "Huang_Rhys_factor": {"HSE06": 34.0, "DD-r²SCAN": 36.0, "HISS": 36.0, "r²SCAN": 32.0}}], "electron_capture": {"reaction": "P_O(0) + e⁻ → P_O(-1)", "centre": "neutral", "energy_released_eV": {"HSE06": 1.45, "DD-r²SCAN": 1.96, "HISS": 1.88, "r²SCAN": 1.04}, "barrier_on_the_curves_eV": {"HSE06": 0.03, "r²SCAN": 0.0}, "Marcus's_barrier_eV": {"HSE06": 0.03, "DD-r²SCAN": 0.13, "HISS": 0.09, "r²SCAN": 0.0}, "emitted_light_eV": {"HSE06": 0.32, "DD-r²SCAN": 0.77, "HISS": 0.65}, "its_width_at_0_K_eV": {"DD-r²SCAN": 0.5, "HISS": 0.51}, "absorbed_light_that_frees_the_carrier_eV": {"HSE06": 2.53, "DD-r²SCAN": 3.15, "HISS": 3.1, "r²SCAN": 2.04}, "doubts_on_the_cross_section": "With the coupling at P_O(0) instead, HSE06 gives 2.3e-20 cm².", "direct_multiphonon_cross_section_at_300_K_cm²": {"HSE06": 1.8e-15, "DD-r²SCAN": 1e-16, "HISS": 2.7e-16, "r²SCAN": 3.4e-15}, "its_range_among_the_hybrids_in_decades": 1.3, "in_HSE06": {"coupling_eV_per_u½Å": 0.017, "coupling_taken_at": "P_O(-1)", "Sommerfeld_factor_at_300_K": 1.0, "coefficient_at_300_K_cm³_per_s": 4.1e-08, "cross_section_cm²": {"150 K": 2.2e-15, "450 K": 1.6e-15}, "its_activation_energy_near_300_K_eV": -0.01}}, "hole_capture": {"reaction": "P_O(-1) + h⁺ → P_O(0)", "centre": "attractive", "energy_released_eV": {"HSE06": 2.76, "DD-r²SCAN": 3.58, "HISS": 3.51, "r²SCAN": 1.98}, "barrier_rests_on_an_extended_curve_in": "HSE06, DD-r²SCAN and HISS", "Marcus's_barrier_eV": {"HSE06": 0.62, "DD-r²SCAN": 1.2, "HISS": 1.07, "r²SCAN": 0.22}, "emitted_light_eV": {"HSE06": 1.68, "DD-r²SCAN": 2.39, "HISS": 2.29, "r²SCAN": 0.98}, "its_width_at_0_K_eV": {"HSE06": 0.48, "DD-r²SCAN": 0.5, "HISS": 0.51, "r²SCAN": 0.46}, "absorbed_light_that_frees_the_carrier_eV": {"HSE06": 3.89, "DD-r²SCAN": 4.78, "HISS": 4.74}, "doubts_on_the_cross_section": "An attractive centre often captures much faster through its hydrogen-like states.", "direct_multiphonon_cross_section_at_300_K_cm²": {"HSE06": 1.6e-20, "DD-r²SCAN": "under 1e-24", "HISS": "under 1e-24", "r²SCAN": 2.1e-16}, "in_HSE06": {"coupling_eV_per_u½Å": 0.015, "coupling_taken_at": "P_O(0)", "Sommerfeld_factor_at_300_K": 28.0, "coefficient_at_300_K_cm³_per_s": 9.7e-14, "cross_section_cm²": {"150 K": 2e-21, "450 K": 1.6e-19}, "its_activation_energy_near_300_K_eV": 0.13}}, "agreement_between_methods": {"the_level_lies": {"in the gap's upper half": "HSE06, DD-r²SCAN, HISS and r²SCAN"}, "the_lower_barrier_on_the_curves_is": {"the electron's": "HSE06, DD-r²SCAN, HISS and r²SCAN"}, "the_electron's_capture_is": {"inverted": "HSE06, DD-r²SCAN and HISS", "not inverted": "r²SCAN"}, "the_hole's_capture_is": {"inverted": "HSE06, DD-r²SCAN, HISS and r²SCAN"}, "range_of_λ_among_the_hybrids_as_percent_of_its_mean": 10}, "atoms_in_HSE06": {"orbital_that_takes_the_carrier": "By Löwdin's projections at x = 0.5 and one k-point, which can make like atoms differ, it has 59% on P1 (mostly p), 5% on O2 (mostly p) and 5% on O1 (mostly p), and 2% on the half of the atoms that is furthest from the defect.", "bonds_and_near_distances_that_change_most_Å_from_0_to_-1": ["Ga5–P1 3.062 → 2.725", "Ga4–P1 3.051 → 2.718", "Ga8–O3 1.998 → 1.936", "Ga6–O1 1.945 → 1.885", "O2–Ga7 1.945 → 1.887", "Ga3–O3 2.073 → 2.130"], "columns": "atom | place at x = 0, in Å from the defect's middle | move to x = 1, in Å | moments at x = 0 and 1, in μB | Bader charges likewise", "nearest_atoms": ["P1 | 0.00 0.00 0.00 | -0.24 0.00 -0.08 | 0.59 0.00 | -0.71 -1.06", "Ga1 | 0.90 0.00 2.01 | -0.08 0.00 -0.17 | 0.03 0.00 | 1.74 1.67", "Ga2 | 0.68 -1.67 -1.38 | 0.01 0.06 0.02 | 0.03 0.00 | 1.85 1.80", "Ga3 | 0.68 1.67 -1.40 | 0.02 -0.06 0.02 | 0.03 0.00 | 1.86 1.80", "O2 | -2.13 -1.52 1.10 | -0.11 -0.05 0.07 | 0.05 0.00 | -1.33 -1.34", "O3 | -1.28 1.59 -2.08 | -0.01 0.02 -0.07 | 0.01 0.00 | -1.35 -1.35", "Ga4 | -2.55 1.52 -0.71 | 0.10 -0.06 0.04 | 0.02 0.00 | 1.97 1.95", "Ga5 | -2.55 -1.54 -0.70 | 0.10 0.06 0.03 | 0.02 0.00 | 1.97 1.95", "Ga6 | -2.43 3.04 2.25 | -0.03 0.02 0.03 | 0.00 0.00 | 2.05 2.05", "Ga7 | -2.44 -3.05 2.26 | -0.03 -0.02 0.03 | 0.00 0.00 | 2.05 2.05", "Ga8 | -1.08 3.05 -3.44 | 0.01 -0.01 -0.01 | 0.00 0.00 | 2.05 2.05"]}, "curves_in_HSE06": {"columns": "x | Q in u½Å | the cell's energy in eV above its own minimum, of P_O(0) | of P_O(-1). Brackets mark a point that the curve leaves out, as one charge's electrons are changing their state there or before it, and a dash one that wasn't obtained.", "points": ["-1.79 | -5.71 | 2.602 | (5.028)", "-1.32 | -4.20 | 1.402 | (3.698)", "-0.86 | -2.76 | 0.602 | 2.572", "-0.42 | -1.34 | 0.141 | 1.588", "0.00 | 0.00 | 0.000 | 0.830", "0.25 | 0.80 | 0.050 | 0.481", "0.50 | 1.60 | 0.198 | 0.220", "0.75 | 2.39 | 0.444 | 0.057", "1.00 | 3.19 | 0.784 | 0.000", "1.40 | 4.46 | (1.461) | 0.155", "1.77 | 5.66 | – | 0.621", "2.14 | 6.82 | – | 1.425", "2.50 | 7.97 | – | 2.633"]}, "host_crystal": {"primitive_cell_Å": ["0.0000 3.0398 0.0000", "-1.3888 0.0000 5.6410", "6.1283 -1.5199 0.0022"], "supercell_matrix": [[-2, -2, -1], [-4, 1, 0], [1, -1, -2]], "nearest_image_Å": 12.6, "means_over_directions_in_r²SCAN": {"optical_permittivity": 3.78, "static_permittivity": 11.0, "mean_longitudinal_optical_phonon_meV": 80}, "masses_of_one_band_and_valley_in_HSE06": {"electron": {"density_of_states": 0.27, "harmonic_mean": 0.27}, "hole": {"density_of_states": 3.7, "harmonic_mean": 3.6}}}, "notes_on_the_results": {"notes_with_values_in_HSE06_unless_they_name_another_method": ["P_O(0) is never the lowest charge (a negative U), by at least 0.38 eV: +1 and -1 are equal at 3.14 eV from the valence band's edge, though their lowest states and its own aren't all on one kind of site."]}, "run_times": ["HSE06 relaxation and search for lower electronic states in our DFT code, 3 runs (170 atoms): 21 to 35 s each on one H100.", "HSE06 in our DFT code: both charges' relaxations, the points of both curves, and the searches for lower electronic states (170 atoms): 187 s on one H100.", "HSE06 relaxation of the perfect supercell, and band edges in the primitive cell, in our DFT code (170 atoms): 19 s on one H200.", "HSE06 electron–phonon couplings with the band edges in our DFT code (170 atoms): 172 s on one H100.", "DD-r²SCAN in our DFT code: both charges' relaxations, the points of both curves, and the searches for lower electronic states (170 atoms): 257 s on one H100.", "DD-r²SCAN relaxation of the perfect supercell, and band edges in the primitive cell, in our DFT code (170 atoms): 17 s on one H200.", "HISS in our DFT code: both charges' relaxations, the points of both curves, and the searches for lower electronic states (170 atoms): 247 s on one H100.", "HISS relaxation of the perfect supercell, and band edges in the primitive cell, in our DFT code (170 atoms): 51 s on one H200.", "r²SCAN in our DFT code: both charges' relaxations, the points of both curves, and the searches for lower electronic states (170 atoms): 882 s on 32 vCPUs (AMD EPYC 9755).", "r²SCAN relaxation of the perfect supercell, and band edges in the primitive cell, in our DFT code (170 atoms): 20 s on 32 vCPUs (AMD EPYC)."]}